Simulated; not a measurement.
{"formula": "PbCd2MnO6", "space_group": "P2_1/c", "property": "relaxed structure and formation energy", "method": {"name": "r²SCAN+U (U = 1.7 eV on Mn)", "program": "dft", "known_error": "On oxides and halides with a U in our tests, it missed measured formation enthalpies by 0.03 eV per atom and volumes by 1% on average. Its competing phases and elements may have used any of our builds. Put on one zero, their energies agreed within 0.13 meV per atom in nine of ten, but about one magnetic run in fifty ended in another state."}, "notes": ["A learned potential took the relaxation's first steps, and DFT finished it. No distortion of lower symmetry was looked for, except any that an order of spins or orbitals brings, so the crystal may be unstable against one.", "The values with spin–orbit coupling rest on a further run, with no atom moved and the spins started along c. All the others leave it out. In our tests on four compounds of Pb, formation energies lay 0.12 eV per atom below measured enthalpies on average without the coupling, and 0.03 below with it.", "The hull is built from a list of measured and predicted phases of these elements, in the same method. Most of those were relaxed by a learned potential and then loosely by DFT, which in a few left the potential's cell as it was.", "The energies of the metals with a U, and of O₂, F₂ and Cl₂, each have a shift that is fitted to measured formation enthalpies.", "A label such as O1 counts that element's sites, in the structure's order.", "The formation energy is relative to fcc Pb, hcp Cd, Mn's fitted energy and O₂'s fitted energy.", "Our list of phases has no other structure of this formula, so none was compared.", "In our tests on oxides, the gap in r²SCAN with a U missed measured ones by 0.5 eV on average, and was about as often too wide as too narrow.", "r²SCAN+U can choose the wrong magnetic order, or give one to a crystal that really has none."], "structure": {"cell": {"a": 5.422, "b": 5.554, "c": 9.476, "beta": 124.41}, "sites": [["Pb", "2a", 0, 0, 0], ["Cd", "4e", 0.2642, 0.05, 0.7503], ["Mn", "2d", 0.5, 0, 0.5], ["O", "4e", 0.1549, 0.051, 0.2682], ["O", "4e", 0.2704, 0.6838, 0.0575], ["O", "4e", 0.3879, 0.2158, 0.0651]], "relaxed_in": "r²SCAN+U (U = 1.7 eV on Mn)", "before_relaxation": {"source": "a calculated one from the Alexandria database", "space_group": "P2_1/c", "cell": {"a": 5.512, "b": 5.649, "c": 9.645, "beta": 124.36}, "sites": [["Pb", "2a", 0, 0, 0], ["Cd", "4e", 0.2644, 0.0495, 0.7499], ["Mn", "2d", 0.5, 0, 0.5], ["O", "4e", 0.152, 0.0547, 0.268], ["O", "4e", 0.2723, 0.6853, 0.059], ["O", "4e", 0.3889, 0.2171, 0.068]]}}, "values": {"formation_energy_eV_per_atom": -1.395, "energy_above_hull_meV_per_atom": 67, "band_gap_eV": 1.28, "gap_is_direct": false, "least_direct_gap_eV": 1.34, "density_g_per_cm3": 8.22, "volume_Å3_per_atom": 11.77, "magnetic_order": "ferromagnetic", "kind_of_order_is_decided_in_this_method": true, "net_moment_μB_per_formula_unit": 3.0, "formation_energy_with_spin_orbit_eV_per_atom": -1.368, "band_gap_with_spin_orbit_eV": 1.28, "dimensions_of_bonding": 3, "is_polar": false, "nearest_neighbours_Å": {"Mn–O": 1.91, "Pb–O": 2.15, "Cd–O": 2.25}, "neighbours": {"Pb": "6 O (2 at 2.15, 2 at 2.18 and 2 at 2.20 Å) [PbO₆ octahedron, angles 86 to 94°]", "Cd": "8 O at 2.25 to 2.82 Å [1 more O at 3.30 Å]", "Mn": "6 O (4 at 1.91 and 2 at 1.94 Å) [MnO₆ octahedron]", "O1": "1 Mn at 1.94 Å, 1 Pb at 2.20 Å and 2 Cd at 2.25 and 2.33 Å", "O2": "1 Mn at 1.91 Å, 1 Pb at 2.15 Å and 3 Cd (1 at 2.26, 1 at 2.58 and 1 at 2.81 Å)", "O3": "1 Mn at 1.91 Å, 1 Pb at 2.18 Å and 3 Cd (1 at 2.25, 1 at 2.56 and 1 at 2.82 Å)"}, "shortest_distances_of_other_pairs_Å": {"Cd–Mn": 3.17, "Pb–Cd": 3.18, "Cd–Cd": 3.78, "Pb–Mn": 3.88}, "lowest_mixture_of_other_formulas": [{"formula": "Cd2Mn3O8", "space_group": "C2/m", "share_of_atoms": 0.433, "formation_energy_eV_per_atom": -1.761, "structure_is_from": "the Materials Project"}, {"formula": "PbCdO3", "space_group": "R-3", "share_of_atoms": 0.333, "formation_energy_eV_per_atom": -1.213, "structure_is_by_analogy": true}, {"formula": "PbCd2O4", "space_group": "Pbam", "share_of_atoms": 0.233, "formation_energy_eV_per_atom": -1.26, "structure_is_from": "the Materials Project"}], "energy_above_that_mixture_meV_per_atom": 67}, "notes_on_the_results": {"notes": ["Through its 6 O, Pb shares faces with 2 Cd, edges with 4 Cd, and corners with 2 Cd and 6 Mn. Through its 8 O, Cd shares faces with 1 Pb and 1 Mn, edges with 2 Pb, 4 Cd and 2 Mn, and corners with 1 Pb, 6 Cd and 1 Mn. Through its 6 O, Mn shares faces with 2 Cd, edges with 4 Cd, and corners with 6 Pb and 2 Cd.", "Occupations of the d shells' natural orbitals, out of 1 for each spin, with U = 1.7 eV on Mn: Mn, majority 0.99 × 3, 0.50 × 2 and minority 0.31 × 2, 0.12 × 2, 0.11.", "The band gap is indirect, from Γ to the zone-boundary point k = (0.5, 0.5, −0.5). Both edges of the gap belong to the majority spin. The least direct gap within one spin lies at Γ. Here k is in the reciprocal axes of the conventional cell."]}, "run_times": {"relaxation_and_ground_state": ["The learned potential PET-OMat, first guess at the structure, which DFT may not use (20 atoms): 10 s on 4 vCPUs (Intel Xeon).", "r²SCAN+U single point, 10 runs: from 14 s (20 atoms, 24 k-points, light settings) to 51 s (40 atoms, 12 k-points, spin-polarised, light settings) on 4 vCPUs (Intel Xeon), summing to 4.6 min.", "r²SCAN+U single point, 9 runs (spin-polarised): from 8 s (40 atoms, 15 k-points, light settings) to 61 s (80 atoms, 48 k-points) on 16 vCPUs (Intel Xeon), summing to 3.5 min.", "r²SCAN+U relaxation (20 atoms, 36 k-points, spin-polarised, 6 steps): 22 s on 16 vCPUs (Intel Xeon).", "r²SCAN+U single point with band energies, 3 runs (20 atoms, 192 k-points, spin-polarised): from 33 s (bands at 20 k-points) to 51 s (bands at 10 k-points) on 16 vCPUs (Intel Xeon), summing to 2.2 min.", "r²SCAN+U single point with band energies (20 atoms, 24 k-points, bands at 12 k-points, spin-polarised): 21 s on 4 vCPUs (Intel Xeon).", "r²SCAN+U+SOC single point with band energies (20 atoms, 24 k-points, bands at 12 k-points): 40 s on 16 vCPUs (Intel Xeon).", "Together these used 2.1 vCPU-hours."]}}